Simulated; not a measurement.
{"material": "amorphous SiO₂/largely crystalline HfO₂ with an oxide layer of 75% Sn and 25% Ca", "family": "dipole layers between amorphous silica and largely crystalline hafnia", "design": {"dopant": "Ca", "codopant": "Sn", "share": 75}, "added_cations_1e14_per_cm2": {"Ca": 1.81, "Sn": 5.44}, "method": "Learned potentials made this structure. NEP89 quenched the two films, and PET-MAD relaxed them, and then, with every mass set to 25 u, melted the middle of the stack at 5000 K, held it at 3200 K for 4.5 ps, cooled it to 1400 K in 9 ps and then to 100 K, and relaxed it. r²SCAN at 500 eV (PAW, Γ point, dipole correction) then relaxed it for up to 12 steps, towards 0.12 eV/Å. Atoms tagged 0 stayed where the potentials put them, and those tagged 2 moved as one body. The undoped stacks' and crystalline oxides' values were calculated beforehand in the DFT code, with the same PAW files. A threshold shift is the vacuum step of a blank, which is the same stack with a layer of HfO₂, less this stack's.", "check_against_measurements": "This method missed its check: for six elements, differences between mean shifts were 0.32 V off, where 0.25 was allowed and predicting no change gives 0.44. That supports a large change's direction, and not its size. The other quantities are unchecked. No measured shift was compared for Ca. No measured shift was compared for Sn.", "limits": "There is no silicon channel, gate metal or fixed charge, and the layer was put at the interface by hand. The potentials have no explicit long-range electrostatics. PET-MAD's energies favour large dipoles more than r²SCAN's do, so it probably exaggerates differences between layers. The slab's free faces can set its gap. The melt's height is fixed by an assumed volume for each oxide, which the added thickness mostly repeats.", "note": "This is one small glass. Its step scatters from glass to glass by 0.6 to 1.2 V, depending on the layer, so only the mean of many is a prediction. A state's shares are as the DFT code divides it among the atoms, and another division would give other shares.", "zero_of_the_shifts": "The blank only adds HfO₂ to HfO₂, which should shift nothing, yet its vacuum step lies 0.26 ± 0.05 V from that of the stack with no layer, for an unknown cause. So the zero of these shifts is unsure by about that much, and those from the blank were mostly more negative than the measured ones. This layer's mean shift is negative from the blank and positive from the stack with no layer, so the calculation doesn't show which way it moves a threshold.", "threshold_shift_of_all_cells_V": {"mean": -0.205, "standard_error": 0.081, "cells": 120, "mean_from_the_stack_with_no_layer": 0.043}, "r2SCAN": {"vacuum_step_hafnia_less_silica_eV": 0.188, "slab_gap_eV": 2.06, "highest_filled_state_shares": {"O": 0.94, "Si": 0.0, "Hf": 0.06, "Sn": 0.0, "Ca": 0.0}, "lowest_empty_state_shares": {"O": 0.57, "Si": 0.05, "Hf": 0.01, "Sn": 0.37, "Ca": 0.0}, "threshold_shift_V": -1.806, "largest_force_left_eV_per_angstrom": 0.057, "dopants": {"Ca": {"effective_coordination_number": 4.54, "oxygen_bond_angstrom": 2.334, "share_of_its_oxygens_on_Si": 0.88, "share_of_its_oxygens_on_Hf": 0.12}, "Sn": {"effective_coordination_number": 5.22, "oxygen_bond_angstrom": 2.061, "share_of_its_oxygens_on_Si": 0.57, "share_of_its_oxygens_on_Hf": 0.5}}, "Si_O_Si_bridges": 40, "oxygens_on_one_Si": 17, "O_O_bonds": 0}, "structure_from_the_learned_potentials": {"cell_angstrom": [10.5, 10.5, 29.0], "elements": "O O O O O O Si Si O Si Si O Si Si O O O Si O O O O O Si O Si O O O O O O Si O O Si Si Si O Si O O O O Si O O O Si O O Si Si Si O Si O O O Si O Si O O O Si O O O Si O O O Hf O Hf O O Hf O O O O O Hf Hf O O O O O O Hf O Hf O O O O Hf O O O O O O Hf Hf Hf Hf O O Hf O O O Hf Hf O O O Hf O O O Hf Hf Hf O Hf O O O Hf Hf O O Hf O O O O O Hf O Sn O O O Sn O O Ca Sn O O O O Sn Ca Sn Sn O O O O", "tags": "0100101101011100000011111000011001011101100101010000111000100011111111112112211222121222121121121111222111121211222221222121222221211211121121111111111111111111111111", "positions_angstrom": [[6.141, 8.973, 7.41], [10.143, 9.272, 16.331], [9.391, 1.949, 9.17], [10.166, 5.298, 6.364], [0.786, 7.747, 9.964], [6.963, 2.756, 8.522], [8.341, 3.225, 9.298], [10.059, 0.519, 12.346], [1.742, 6.793, 5.592], [4.232, 8.643, 10.558], [8.683, 5.002, 6.97], [8.866, 0.246, 11.224], [9.36, 5.767, 13.513], [5.04, 4.014, 15.558], [5.403, 3.307, 6.564], [3.148, 7.397, 7.768], [1.824, 9.548, 8.093], [3.17, 6.574, 6.364], [3.683, 3.306, 8.542], [4.172, 9.455, 9.159], [5.327, 9.206, 11.61], [9.443, 5.054, 15.087], [9.17, 6.249, 11.707], [3.52, 3.308, 10.223], [4.537, 7.091, 10.23], [0.199, 6.823, 6.114], [8.494, 9.266, 6.686], [4.538, 7.1, 5.635], [6.724, 8.22, 5.114], [2.128, 3.706, 11.36], [0.27, 4.814, 13.053], [7.877, 6.436, 6.748], [0.592, 8.653, 8.68], [4.545, 4.444, 10.743], [10.077, 9.801, 9.163], [9.042, 0.413, 9.6], [1.529, 7.761, 11.393], [5.219, 8.79, 13.214], [7.638, 0.006, 8.924], [7.939, 5.177, 11.537], [6.689, 8.347, 13.631], [3.407, 5.007, 6.615], [8.854, 4.558, 8.543], [2.033, 6.23, 11.504], [5.357, 8.448, 6.053], [5.008, 5.645, 15.362], [4.016, 9.436, 6.395], [4.579, 10.042, 14.063], [8.147, 7.855, 5.904], [7.968, 3.675, 6.284], [6.979, 1.038, 6.576], [7.304, 10.127, 7.397], [3.374, 9.779, 15.127], [5.293, 5.714, 10.031], [3.528, 1.801, 10.811], [4.506, 4.257, 7.531], [0.11, 7.644, 7.516], [5.345, 5.358, 8.444], [9.605, 10.073, 13.57], [3.329, 9.028, 7.843], [9.567, 7.525, 5.136], [6.842, 2.643, 6.912], [8.147, 3.706, 10.839], [8.227, 2.737, 14.263], [2.795, 8.749, 11.261], [6.868, 2.45, 15.034], [2.836, 5.03, 13.703], [1.984, 9.666, 14.335], [6.739, 5.9, 10.726], [1.824, 4.987, 12.469], [0.532, 8.091, 12.581], [0.994, 0.202, 11.607], [10.492, 3.427, 23.884], [3.438, 9.498, 18.212], [10.375, 7.655, 20.123], [10.491, 10.118, 22.358], [5.241, 8.999, 22.071], [7.079, 5.047, 20.179], [5.472, 6.367, 19.715], [5.24, 6.277, 21.872], [5.242, 3.748, 22.062], [6.989, 3.428, 23.881], [10.396, 2.31, 19.762], [8.741, 9.003, 22.066], [5.21, 1.328, 19.802], [6.991, 4.866, 22.352], [10.493, 6.234, 23.824], [10.489, 0.984, 23.835], [8.221, 1.913, 17.808], [1.74, 8.998, 22.067], [0.041, 5.076, 20.252], [3.498, 5.409, 20.122], [1.74, 7.525, 23.455], [3.481, 10.395, 20.106], [3.55, 3.883, 18.555], [8.742, 3.752, 22.069], [9.2, 7.303, 14.136], [3.695, 3.562, 16.325], [8.695, 4.853, 18.036], [6.724, 9.172, 18.514], [5.249, 1.026, 21.874], [8.741, 6.28, 21.869], [3.488, 8.674, 23.886], [6.908, 10.34, 20.218], [2.105, 8.035, 18.762], [1.568, 10.439, 18.214], [7.085, 3.629, 18.4], [1.741, 2.278, 23.46], [8.926, 6.161, 19.613], [5.24, 7.527, 23.458], [4.89, 8.066, 18.787], [10.348, 1.482, 15.764], [10.493, 4.864, 22.352], [3.492, 6.231, 23.828], [1.745, 6.275, 21.869], [10.489, 8.675, 23.882], [3.491, 10.112, 22.357], [0.164, 8.97, 18.59], [6.99, 6.234, 23.826], [6.991, 8.676, 23.884], [8.742, 1.032, 21.874], [1.612, 1.354, 19.757], [1.743, 3.745, 22.066], [7.334, 9.004, 16.639], [3.492, 3.425, 23.883], [3.492, 4.864, 22.353], [8.74, 7.53, 23.454], [5.242, 2.28, 23.456], [3.494, 0.983, 23.827], [8.779, 1.198, 19.734], [1.737, 1.025, 21.877], [7.295, 7.443, 19.382], [1.337, 6.872, 15.368], [6.991, 10.118, 22.359], [10.139, 3.036, 14.484], [0.05, 10.314, 20.251], [5.341, 5.131, 18.211], [8.741, 2.28, 23.461], [5.228, 0.036, 18.192], [7.081, 2.385, 20.029], [6.995, 0.985, 23.835], [1.875, 5.252, 18.047], [2.125, 2.454, 18.052], [1.548, 6.358, 19.754], [5.439, 2.956, 14.334], [3.307, 6.631, 14.871], [4.149, 7.575, 13.373], [10.118, 6.948, 17.872], [7.004, 0.935, 15.527], [0.307, 8.616, 14.557], [5.202, 2.69, 18.349], [3.269, 0.447, 16.263], [8.426, 8.452, 12.23], [2.067, 1.734, 12.209], [7.823, 5.082, 13.176], [8.818, 10.019, 18.429], [6.557, 3.637, 16.249], [3.641, 8.428, 16.062], [2.064, 2.102, 16.133], [7.188, 7.134, 15.434], [8.683, 0.282, 16.452], [0.27, 5.485, 16.71], [3.421, 2.542, 20.129], [10.336, 2.098, 12.631], [1.99, 2.254, 14.088], [0.953, 3.811, 15.881]]}, "structure_after_r2SCAN": {"cell_angstrom": [10.5, 10.5, 29.0], "elements": "O O O O O O Si Si O Si Si O Si Si O O O Si O O O O O Si O Si O O O O O O Si O O Si Si Si O Si O O O O Si O O O Si O O Si Si Si O Si O O O Si O Si O O O Si O O O Si O O O Hf O Hf O O Hf O O O O O Hf Hf O O O O O O Hf O Hf O O O O Hf O O O O O O Hf Hf Hf Hf O O Hf O O O Hf Hf O O O Hf O O O Hf Hf Hf O Hf O O O Hf Hf O O Hf O O O O O Hf O Sn O O O Sn O O Ca Sn O O O O Sn Ca Sn Sn O O O O", "tags": "0100101101011100000011111000011001011101100101010000111000100011111111112112211222121222121121121111222111121211222221222121222221211211121121111111111111111111111111", "positions_angstrom": [[6.141, 8.973, 7.41], [10.564, 9.118, 16.206], [9.391, 1.949, 9.17], [10.166, 5.298, 6.364], [0.83, 7.742, 9.947], [6.963, 2.756, 8.522], [8.344, 3.216, 9.3], [10.262, 0.379, 12.257], [1.742, 6.793, 5.592], [4.359, 8.579, 10.507], [8.683, 5.002, 6.97], [8.966, 0.22, 11.231], [9.586, 5.584, 13.469], [5.425, 3.791, 15.369], [5.403, 3.307, 6.564], [3.148, 7.397, 7.768], [1.824, 9.548, 8.093], [3.17, 6.574, 6.364], [3.683, 3.306, 8.542], [4.172, 9.455, 9.159], [5.518, 9.119, 11.478], [9.755, 4.81, 14.985], [9.316, 6.068, 11.656], [3.641, 3.218, 10.205], [4.644, 7.041, 10.153], [0.199, 6.823, 6.114], [8.494, 9.266, 6.686], [4.538, 7.1, 5.635], [6.724, 8.22, 5.114], [2.259, 3.536, 11.215], [0.479, 4.666, 12.905], [7.877, 6.436, 6.748], [0.592, 8.653, 8.68], [4.678, 4.345, 10.728], [10.077, 9.801, 9.163], [9.044, 0.413, 9.61], [1.7, 7.6, 11.296], [5.506, 8.614, 13.056], [7.638, 0.006, 8.924], [8.01, 5.094, 11.571], [6.984, 8.165, 13.426], [3.407, 5.007, 6.615], [8.854, 4.558, 8.543], [2.168, 6.053, 11.241], [5.357, 8.448, 6.053], [5.315, 5.418, 15.155], [4.016, 9.436, 6.395], [4.903, 9.859, 13.918], [8.147, 7.855, 5.904], [7.968, 3.675, 6.284], [6.979, 1.038, 6.576], [7.304, 10.127, 7.397], [3.699, 9.582, 14.97], [5.38, 5.648, 10.046], [3.759, 1.687, 10.736], [4.506, 4.257, 7.531], [0.11, 7.644, 7.516], [5.345, 5.358, 8.444], [9.909, 9.893, 13.474], [3.329, 9.028, 7.843], [9.567, 7.525, 5.136], [6.842, 2.643, 6.912], [8.157, 3.63, 10.849], [8.591, 2.559, 14.003], [2.944, 8.611, 11.255], [7.252, 2.25, 14.808], [3.07, 4.911, 13.455], [2.309, 9.446, 14.174], [6.822, 5.84, 10.754], [2.002, 4.85, 12.28], [0.756, 7.815, 12.543], [1.145, 0.01, 11.432], [10.985, 3.122, 23.688], [3.894, 9.203, 18.044], [10.862, 7.378, 19.944], [10.983, 9.812, 22.162], [5.733, 8.694, 21.875], [7.569, 4.761, 19.95], [5.952, 6.083, 19.518], [5.733, 5.972, 21.676], [5.734, 3.442, 21.866], [7.481, 3.123, 23.685], [10.866, 2.031, 19.577], [9.233, 8.697, 21.87], [5.68, 1.048, 19.611], [7.483, 4.561, 22.156], [10.986, 5.928, 23.628], [10.981, 0.679, 23.639], [8.661, 1.661, 17.612], [2.232, 8.692, 21.871], [0.523, 4.818, 20.046], [3.989, 5.121, 19.913], [2.232, 7.22, 23.259], [3.958, 10.095, 19.924], [4.008, 3.606, 18.365], [9.234, 3.447, 21.874], [9.469, 7.11, 14.104], [4.097, 3.311, 16.146], [9.262, 4.552, 17.835], [7.183, 8.904, 18.343], [5.741, 0.721, 21.678], [9.233, 5.974, 21.673], [3.98, 8.368, 23.69], [7.376, 10.062, 20.025], [2.545, 7.754, 18.555], [2.041, 10.168, 18.033], [7.538, 3.365, 18.211], [2.233, 1.973, 23.264], [9.407, 5.92, 19.45], [5.732, 7.221, 23.262], [5.357, 7.774, 18.587], [10.715, 1.297, 15.593], [10.985, 4.559, 22.156], [3.984, 5.926, 23.632], [2.238, 5.969, 21.674], [10.981, 8.369, 23.686], [3.983, 9.806, 22.161], [0.614, 8.716, 18.41], [7.482, 5.929, 23.63], [7.484, 8.37, 23.688], [9.234, 0.727, 21.678], [2.079, 1.072, 19.578], [2.235, 3.44, 21.87], [7.752, 8.799, 16.44], [3.984, 3.12, 23.687], [3.984, 4.558, 22.157], [9.232, 7.224, 23.258], [5.735, 1.975, 23.26], [3.986, 0.678, 23.631], [9.249, 0.932, 19.565], [2.229, 0.72, 21.681], [7.756, 7.166, 19.187], [1.661, 6.655, 15.258], [7.483, 9.812, 22.163], [10.49, 2.866, 14.352], [0.519, 10.037, 20.057], [5.818, 4.875, 17.991], [9.234, 1.974, 23.265], [5.678, -0.239, 17.998], [7.55, 2.121, 19.838], [7.488, 0.68, 23.639], [2.28, 5.005, 17.868], [2.547, 2.216, 17.882], [2.043, 6.094, 19.593], [5.816, 2.753, 14.129], [3.599, 6.414, 14.711], [4.464, 7.375, 13.222], [10.444, 6.77, 17.669], [7.422, 0.74, 15.305], [0.647, 8.372, 14.481], [5.678, 2.425, 18.154], [3.634, 0.273, 16.065], [8.775, 8.28, 12.164], [2.295, 1.477, 12.087], [7.968, 5.008, 13.211], [9.253, 9.77, 18.26], [6.958, 3.429, 16.036], [3.996, 8.228, 15.894], [2.419, 1.89, 15.966], [7.406, 6.939, 15.246], [9.056, 0.062, 16.285], [0.545, 5.167, 16.681], [3.901, 2.254, 19.924], [10.667, 1.939, 12.5], [2.351, 2.081, 13.919], [1.339, 3.62, 15.718]]}, "run_times": ["melt and quench of 2 cells with the learned potential PET-MAD, 64 runs (166 atoms): 2,030 to 5,473 s each on 4 vCPUs (AMD EPYC, Intel Xeon).", "r²SCAN relaxation, 126 runs (166 atoms): 122 to 878 s each on 16 vCPUs (AMD EPYC, Intel Xeon).", "HSE06 single point, 4 runs (166 atoms): 543 to 712 s each on 16 vCPUs (AMD EPYC, Intel Xeon)."]}